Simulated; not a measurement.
{"formula": "VPd9Sn2", "space_group": "P4/mmm", "property": "Mössbauer parameters", "of": {"nucleus": "119Sn"}, "method": {"name": "r²SCAN", "program": "dft", "known_error": "In our tests its isomer shifts missed 27 measured ones by 0.12 mm/s on average, and its splittings were typically a quarter off, and too large for tin(II)."}, "notes": ["The parameters are for atoms at rest. Velocities are for the γ ray of 23.87 keV. The splitting has the sign of eQVzz, for the excited level's tabulated quadrupole moment Q of −132 mb (Stone, IAEA, INDC(NDS)-0833, 2021).", "The hyperfine field rests on the calculated magnetic order, leaves out its orbital and dipolar parts, and isn't given as a value. At Sb in Pd₂MnSb it was 15% too large (Phys. Rev. C 13, OSTI 7362589).", "The isomer shift is against CaSnO₃ or SnO₂, from the density at the nucleus by a straight line that is fitted to the measured shifts of 27 sites. How well it ranks similar crystals hasn't been tested.", "Spin–orbit coupling is left out, which can move the gradients at and beside Sn. In our tests it moved some heavy elements' by next to nothing, and Bi's in Bi₂Se₃ by over half.", "The gradients are those of the magnetic state, whose order, uneven filling of the orbitals or slight distortion can give a site a gradient or an asymmetry that the structure's symmetry forbids.", "The remaining notes are on the crystal's structure and ground state.", "r²SCAN can give a metal moments that are too large, or that the real one lacks, and can choose the wrong order."], "structure": {"cell": {"a": 3.966, "c": 11.858}, "sites": [["V", "1a", 0, 0, 0], ["Pd", "1c", 0.5, 0.5, 0], ["Pd", "2e", 0, 0.5, 0.5], ["Pd", "2h", 0.5, 0.5, 0.3302], ["Pd", "4i", 0, 0.5, 0.1588], ["Sn", "2g", 0, 0, 0.3298]], "relaxed_in": "r²SCAN", "starting_structure": "a calculated one from the Alexandria database"}, "values": {"sites": {"Sn": {"isomer_shift_mm_per_s": 1.7, "quadrupole_splitting_mm_per_s": -0.05, "Vzz_1e21_V_per_m2": 0.6, "asymmetry": 0, "Vzz_axis": "along c", "contact_hyperfine_field_T": null}}}, "ground_state": {"method": "r²SCAN", "program": "dft", "energy_above_hull_meV_per_atom": 3, "magnetic_order": "antiferromagnetic"}, "notes_on_the_results": {"notes": ["At Sn, a coarser mesh of k-points changes the quadrupole splitting by 0.01 mm/s.", "At Sn the calculation gives a contact hyperfine field of size 16.3 T.", "By Löwdin's projections, Sn's valence shell holds 1.42 s and 2.50 p electrons, of which the p orbital along the axis of Vzz holds 0.84 electrons, and the two across it 0.83 each on average. These counts move charge from anions to cations, so they compare only between sites with like neighbours, and to about 0.03 electron. In our tests an imbalance of under 0.2 electron followed the gradient poorly. In a few test crystals an s electron was worth about +3.6 mm/s of shift, and a p electron −0.4."]}, "run_times": {"this_property": ["r²SCAN single point with electric field gradients, 2 runs (24 atoms, spin-polarised): 92 s (294 k-points) and 3.4 min (512 k-points) on 16 vCPUs (AMD EPYC).", "r²SCAN single point (24 atoms, 294 k-points, spin-polarised): 1.9 min on 16 vCPUs (AMD EPYC).", "Together these used 1.8 vCPU-hours."]}}